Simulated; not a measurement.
{"formula": "Li4FeH6", "space_group": "R-3c", "property": "relaxed structure and formation energy", "method": {"name": "r²SCAN", "program": "dft", "known_error": "On compounds other than oxides and halides in our tests, it missed measured formation enthalpies by 0.06 eV per atom and volumes by 1.6% on average. Its competing phases and elements may have used any of our builds. Put on one zero, their energies agreed within 0.13 meV per atom in nine of ten, but about one magnetic run in fifty ended in another state."}, "notes": ["A learned potential took the relaxation's first steps, and DFT finished it. No distortion of lower symmetry was looked for, except any that an order of spins or orbitals brings, so the crystal may be unstable against one.", "The hull is built from a list of measured and predicted phases of these elements, in the same method. Most of those were relaxed by a learned potential and then loosely by DFT, which in a few left the potential's cell as it was.", "In our tests the cohesive energies of 22 transition metals missed by 0.4 eV per atom on average, and a compound carries its elements' errors in proportion.", "The formation energy leaves out zero-point energy, which matters with so much hydrogen.", "A label such as Li1 counts that element's sites, in the structure's order.", "The formation energy is relative to bcc Li, ferromagnetic bcc Fe and H₂ molecules.", "Our list of phases has no other structure of this formula, so none was compared.", "The gap in r²SCAN is typically 20 to 30% too narrow, by our tests."], "structure": {"cell": {"a": 7.836, "c": 9.512}, "sites": [["Li", "6a", 0, 0, 0.25], ["Li", "18e", 0.3857, 0, 0.25], ["Fe", "6b", 0, 0, 0], ["H", "36f", 0.0371, 0.1822, 0.4027]], "relaxed_in": "r²SCAN", "before_relaxation": {"source": "a guess, made by putting other elements into another crystal's structure, and relaxing or resizing it with learned potentials", "space_group": "R-3c", "cell": {"a": 7.917, "c": 9.646}, "sites": [["Li", "6a", 0, 0, 0.25], ["Li", "18e", 0.3995, 0, 0.25], ["Fe", "6b", 0, 0, 0], ["H", "36f", 0.0403, 0.1829, 0.4036]]}}, "values": {"formation_energy_eV_per_atom": -0.402, "energy_above_hull_meV_per_atom": 0, "cohesive_energy_eV_per_atom": 2.67, "band_gap_eV": 2.02, "gap_is_direct": true, "least_direct_gap_eV": 2.02, "density_g_per_cm3": 1.77, "volume_Å3_per_atom": 7.66, "magnetic_order": "none", "dimensions_of_bonding": 3, "is_polar": false, "nearest_neighbours_Å": {"Fe–H": 1.6, "Li–H": 1.95}, "neighbours": {"Li1": "6 H at 1.95 Å", "Li2": "8 H at 2.05 to 2.28 Å", "Fe": "6 H at 1.60 Å [FeH₆ octahedron]", "H": "1 Fe at 1.60 Å and 5 Li at 1.95 to 2.28 Å"}, "shortest_distances_of_other_pairs_Å": {"Li–Fe": 2.38, "Li–Li": 2.9}, "lowest_mixture_of_other_formulas": [{"formula": "Li3FeH7", "space_group": "Cm", "share_of_atoms": 0.5, "formation_energy_eV_per_atom": -0.257, "structure_is_from": "Alexandria"}, {"formula": "LiH", "space_group": "Fm-3m", "share_of_atoms": 0.455, "formation_energy_eV_per_atom": -0.468, "structure_is_from": "the Materials Project"}, {"formula": "Fe", "share_of_atoms": 0.045}], "energy_above_that_mixture_meV_per_atom": -60}, "notes_on_the_results": {"notes": ["Through its 6 H, Li1 shares faces with 2 Fe, edges with 9 Li, and corners with 6 Li (Li–H–Li 171°). Through its 8 H, Li2 shares faces with 4 Li and 2 Fe, edges with 7 Li, and corners with 6 Li and 2 Fe. Through its 6 H, Fe shares faces with 8 Li, and corners with 6 Li.", "No moments survive from a start with parallel spins.", "The band gap is direct, at Γ."]}, "run_times": {"relaxation_and_ground_state": ["The learned potential PET-OMat, first guess at the structure, which DFT may not use (22 atoms): 9 s on 4 vCPUs (Intel Xeon).", "r²SCAN single point, 2 runs (22 atoms): 10 s (256 k-points) and 17 s (54 k-points, spin-polarised) on 4 vCPUs (Intel Xeon).", "r²SCAN relaxation (22 atoms, 54 k-points, 7 steps): 12 s on 4 vCPUs (Intel Xeon).", "r²SCAN single point with band energies (22 atoms, 54 k-points, bands at 69 k-points): 3 s on 16 vCPUs (AMD EPYC).", "r²SCAN single point with band energies (22 atoms, 54 k-points, bands at 3 k-points): 8 s on 4 vCPUs (Intel Xeon).", "Together these used 4.5 vCPU-minutes."]}}